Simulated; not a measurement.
{"formula": "CsMgH3", "space_group": "R-3m", "property": "lattice thermal conductivity", "of": {"temperature_K": 300}, "method": {"name": "the phonons' Boltzmann equation with three-phonon, four-phonon and isotope scattering, and wave-like tunnelling between branches, on forces from r²SCAN", "program": "The DFT code, phono3py 4.13 and FourPhonon 1.3, with our own scripts for the force constants", "known_error": "In our test of r²SCAN near 300 K on 44 crystals that are bonded in three dimensions, it lay typically 13% above single crystals' measured values and 50% above polycrystals', and one in ten was off by a factor of 2. None of those was a metal or a magnet, or held hydrogen."}, "notes": ["The conductivity is a mean over directions, for the perfect lattice as it is at 0 K, whether or not that survives to this temperature.", "The force constants were fitted to the forces in 84 randomly displaced supercells, with Born charges found by perturbation theory with r²SCAN.", "The strongest bonds set the cubic forces' share, which says little of a loosely held atom.", "The carriers' medians are weighted by the heat that each mode carries, and that of the free path needn't be the product of the other two. These medians follow whichever modes still carry the heat, so more scattering can raise them.", "Branches are counted from the lowest at each wavevector.", "The phonons' mesh has 441 wavevectors, and a listed mode's share of the heat is that of all its equivalent wavevectors together. The modes nearest Γ also stand for the longer waves that the mesh misses, so their shares, and those of the lowest frequencies, depend on the mesh.", "Tunnelling between branches is in the conductivity, and is left out of the shares of the heat and of the medians.", "Hydrogen's zero-point motion is large, and its effect on the force constants is left out. In our test, r²SCAN gave LiH 1.5 times its measured conductivity, and NaH 3 times a pressed pellet's.", "An element's sites are numbered in the order in which the structure lists them.", "Wavevectors q are in the reciprocal axes of the conventional cell.", "The remaining notes are on the crystal's structure and ground state.", "The measured crystal that matches it was made under high pressure, and may be only metastable at normal pressure.", "The gap in r²SCAN is typically 20 to 30% too narrow, by our tests."], "structure": {"cell": {"a": 6.232, "c": 22.249}, "sites": [["Cs", "3a", 0, 0, 0], ["Cs", "6c", 0, 0, 0.2132], ["Mg", "3b", 0, 0, 0.5], ["Mg", "6c", 0, 0, 0.3791], ["H", "9e", 0.5, 0, 0], ["H", "18h", 0.1362, 0.8638, 0.5591]], "relaxed_in": "r²SCAN", "starting_structure": "a measured one, of the deuterated compound, from the Crystallography Open Database"}, "values": {"conductivity_W_per_m_K": 4.6, "conductivity_by_axis_W_per_m_K": {"a": 4.8, "b": 4.8, "c": 4.4}, "isotopically_pure_conductivity_W_per_m_K": 4.7, "conductivity_in_100_nm_grains_W_per_m_K": 2.6, "conductivity_by_axis_within_one_100_nm_grain_W_per_m_K": {"a": 2.6, "b": 2.6, "c": 2.5}, "frequency_below_which_heat_is_carried_in_100_nm_grains_cm-1": {"50%": 45, "90%": 161}, "percent_of_heat_by_the_lowest_three_branches_in_100_nm_grains": 67, "lattice_thermal_diffusivity_mm2_per_s": 3.3, "isochoric_heat_capacity_MJ_per_m3_K": 1.42, "heat_carriers": {"median_free_path_nm": 79, "median_speed_km_per_s": 1.9, "median_lifetime_ps": 45, "percent_of_heat_capacity_that_carries_half_the_heat": 1.1}, "frequency_below_which_heat_is_carried_cm-1": {"50%": 38, "90%": 71}, "percent_of_heat_by_frequency_cm-1": {"0 to 20": 4, "20 to 40": 51, "40 to 60": 27, "60 to 80": 10, "80 to 100": 0, "100 to 120": 0, "120 to 140": 0, "140 to 160": 2, "160 to 180": 1, "over 180": 4}, "percent_of_heat_by_branch": {"1": 20, "2": 34, "3": 25, "4": 3, "5": 4, "6": 3, "7 to 45": 11}, "modes_that_carry_the_most_heat": [{"branch": 3, "at": "q = (1/7, 0, 0)", "equivalent_wavevectors": 6, "frequency_cm-1": 34, "speed_km_per_s": 3.6, "lifetime_ps": 51, "percent_of_heat": 7.0}, {"branch": 3, "at": "q = (0, 1/7, 1/3)", "equivalent_wavevectors": 6, "frequency_cm-1": 38, "speed_km_per_s": 3.3, "lifetime_ps": 49, "percent_of_heat": 4.7}, {"branch": 2, "at": "q = (0, 1/7, 1/3)", "equivalent_wavevectors": 6, "frequency_cm-1": 26, "speed_km_per_s": 2.4, "lifetime_ps": 92, "percent_of_heat": 4.7}, {"branch": 3, "at": "q = (1/7, 0, 1/3)", "equivalent_wavevectors": 6, "frequency_cm-1": 37, "speed_km_per_s": 3.3, "lifetime_ps": 45, "percent_of_heat": 4.2}, {"branch": 2, "at": "q = (1/7, 0, 1/3)", "equivalent_wavevectors": 6, "frequency_cm-1": 27, "speed_km_per_s": 2.4, "lifetime_ps": 68, "percent_of_heat": 3.4}, {"branch": 1, "at": "q = (1/7, 0, 0)", "equivalent_wavevectors": 6, "frequency_cm-1": 20, "speed_km_per_s": 2.1, "lifetime_ps": 57, "percent_of_heat": 2.8}, {"branch": 2, "at": "q = (1/7, 0, 0)", "equivalent_wavevectors": 6, "frequency_cm-1": 21, "speed_km_per_s": 2.3, "lifetime_ps": 50, "percent_of_heat": 2.7}, {"branch": 3, "at": "q = (0, 0, 1/3)", "equivalent_wavevectors": 2, "frequency_cm-1": 23, "speed_km_per_s": 4.2, "lifetime_ps": 82, "percent_of_heat": 2.5}], "heat_capacity_weighted_anharmonic_linewidth_percent_of_frequency": 3.0, "cubic_forces_at_classical_thermal_displacements_percent_of_harmonic": 22, "four_phonon_percent_of_heat_carrying_phonons_scattering": 9, "tunnelling_percent_of_conductivity": 4}, "ground_state": {"method": "r²SCAN", "program": "dft", "energy_above_hull_meV_per_atom": 0, "magnetic_order": "none"}, "notes_on_the_results": {"notes": ["The conductivity would be 11% higher without four-phonon scattering, and 1% lower in the relaxation-time approximation.", "Our own correction for the longest sound waves, which phono3py's mesh samples poorly, gives 15% of the conductivity.", "The grains' walls are taken to scatter every phonon. The conductivity in grains includes 0.19 W/(m K) of tunnelling, which was calculated again with the walls' scattering added to the modes' widths. The values by axis within one grain include tunnelling.", "Tunnelling isn't calculated again for the mean values without four-phonon scattering and with one isotope of each element, but is held at 0.19 W/(m K).", "By the fitted force constants, the lowest optical mode at Γ is 57 cm⁻¹, moving the atoms mostly along c, with 97% of its kinetic energy on Cs (72% on Cs1 and 25% on Cs2); and the lowest mode of the waves that double the cell, at q = (0, 0, 3/2), is 45 cm⁻¹, moving the atoms mostly perpendicular to c, with 93% of its kinetic energy on Cs (93% on Cs2). A mode can be low because its atoms are heavy, so these shares needn't show which atom is held most loosely.", "A separate calculation of its harmonic spectrum, by frozen waves, found no imaginary mode at its own wavevectors."]}, "run_times": {"this_property": ["Drawing of randomly displaced supercells: 1 s on 4 vCPUs (AMD EPYC).", "r²SCAN single point, 82 runs: from 6 s (45 atoms, 9 k-points) to 24 s (75 atoms, 18 k-points) on 16 vCPUs (AMD EPYC), summing to 14 min.", "r²SCAN single point, 6 runs (45 atoms, 2×2×2 k-mesh): 15 to 17 s each on 4 vCPUs (AMD EPYC), summing to 95 s.", "r²SCAN DFPT permittivity and Born charges with their ground state (15 atoms, 49 k-points, further k-points of its own for the field's response): 11 s on 16 vCPUs (AMD EPYC).", "phono3py and FourPhonon, phonon Boltzmann transport with three-phonon scattering and randomly sampled four-phonon processes, after a fit of force constants to given forces (15 atoms, 441 three-phonon q-points): 3.1 min on 16 vCPUs (Intel Xeon).", "Together these used 4.8 vCPU-hours."]}}